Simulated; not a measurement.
{"material": "Tb on 3C-SiC(110)", "family": "contacts to silicon carbide", "design": {"semiconductor": "3C-SiC", "face": "(110)", "contact": "Tb"}, "name": "Tb on 3C-SiC(110)", "semiconductor": "3C-SiC", "semiconductor_face": "(110)", "contact": "Tb", "contact_structure": "hcp", "contact_space_group": "P6_3/mmc", "spin": "none, so any magnetic order is left out", "terminating_element": null, "segregated_element": null, "method": "Periodic cells of alternating semiconductor and contact, each with two interfaces and its own orientation of the contact, which takes the strain. The learned potential PET-MAD chose each cell's endings and arrangement. Our DFT code then relaxed all but the semiconductor's middle in r²SCAN (PAW, 480 eV). A barrier joins r²SCAN's Fermi level to the bulk's HSE06 band edges through the electrostatic potential in that middle, with spin–orbit coupling in the valence edge. It and the interface energy are means of the cell's two interfaces. The interface energy is against the bulk semiconductor and the strained contact, whose strain energy is the learned potential's, at the chemical potentials given, which are in the middle of any range that is left free, and against the pure element for any added atoms. That with no reservoir has each cell at the potentials that favour it least, of those that the two crystals allow. A relaxation has settled once its forces are under 0.12 eV/Å and the next step promises under 0.03 eV, or once they are under 0.35 eV/Å and two steps have gained under 0.03 eV.", "check_against_measurements": {"summary": "This method failed its comparison with measurements on such contacts. Against 8 published barriers of cleanly laid or reacted contacts on bare 6H-SiC, it was 0.39 eV off (root mean square), and 0.18 eV too high on average. Seven more, on oxygen-covered 3C-SiC, were 0.71 eV too low. Over all 15, the difference between two contacts was 0.51 eV off, which is worse than the 0.41 eV of predicting none, and had the right sign in only 12 of 23 pairs that differ by 0.2 eV or more. Most compounds, and interface energies, are unchecked. The calculated gaps are 0.11 to 0.14 eV under the measured ones in Hara's thesis (Kyoto University). So these values are this method's, and aren't known to be a real contact's.", "properties": {}}, "known_limit": "Where our DFT code holds a lanthanide's 4f shell in the core, it uses pslibrary's PAW files with an added f projector. That projector was set by agreement with VASP, so a repeat in VASP isn't wholly independent.", "notes": ["the 4f electrons of Tb are held in the core, as for a trivalent atom", "every interface is clean and at 0 K; the search lets the outer 3 to 4 Å of each crystal mix, which for a reactive metal can take up most or all of the contact, as that may be only 11 Å thick", "the search is short and can miss the lowest arrangement, and the barriers have no image lowering or band bending", "the k-mesh is shifted to leave out the zone's centre, so states at a band's very edge aren't sampled; a negative barrier means that the Fermi level lies in the band, and its size is rough", "VASP supplied the band edges' small steps from the k-mesh to the true extrema, and the spin–orbit shift", "the learned potential was given Y in place of Tb"], "caution": "Some of these results are doubtful; see the notes after them.", "electron_barrier_eV": 0.64, "hole_barrier_eV": 1.59, "hse06_band_gap_eV": 2.22, "interface_energy_J_per_m2": 0.48, "interface_energy_with_no_reservoir_J_per_m2": 0.55, "values_are": "means over the cells", "cells_without_a_result": 0, "barrier_standard_error_eV": 0.33, "barrier_standard_error_is": "from the difference between a cell's two interfaces", "chemical_potentials_against_the_elements_eV": {"Si": -0.36, "C": -0.36, "Tb": 0.0}, "cells": [{"contact_face": "(10-10)", "contact_strains_percent": [3.2, -5.3], "area_angstrom2": 40.2, "formula": "C38Si39Tb20", "electron_barrier_eV": 0.64, "hole_barrier_eV": 1.59, "interface_energy_J_per_m2": 0.48, "rough_electron_barriers_at_the_semiconductors_upper_and_lower_faces_from_the_field_in_its_middle_eV": [0.31, 0.96], "k_mesh": [6, 4, 1], "largest_force_eV_per_angstrom": 0.052, "relaxation_settled": true, "thickest_mixed_layer_angstrom": 3.5, "contact_atoms": 20, "contact_atoms_over_3.6_angstrom_from_the_semiconductors": 8, "structure_from_the_learned_potential": {"lattice_angstrom": [[3.079, 4.354, 0.0], [-6.157, 4.354, 0.0], [2.909, 0.217, 35.902]], "species": ["Tb", "Tb", "Tb", "Tb", "Tb", "Tb", "C", "Si", "C", "Si", "Si", "C", "Si", "Si", "C", "C", "C", "Si", "C", "C", "Si", "Si", "Si", "C", "Si", "C", "Si", "C", "Si", "C", "Si", "C", "Si", "C", "Si", "C", "Si", "C", "Si", "C", "Si", "C", "Si", "C", "Si", "C", "Si", "C", "Si", "C", "Si", "C", "Si", "C", "Si", "C", "Si", "C", "Si", "C", "Si", "C", "Si", "C", "Si", "C", "Si", "C", "Si", "C", "C", "Si", "Si", "C", "Si", "C", "Si", "C", "Si", "C", "Tb", "Tb", "C", "Tb", "Tb", "Si", "Tb", "Si", "Tb", "Tb", "Tb", "Tb", "Tb", "Tb", "Tb", "Tb", "Tb"], "cartesian_positions_angstrom": [[1.95, 2.882, -14.556], [-1.095, 4.958, -14.464], [-5.604, 5.058, -12.448], [-2.443, 2.573, -12.279], [-2.601, 6.33, -11.266], [0.23, 3.79, -10.675], [-1.424, 1.425, -10.299], [-3.46, 4.02, -10.072], [-4.621, 5.544, -10.016], [-0.04, 0.199, -9.873], [-1.527, 2.22, -8.563], [-3.091, 7.629, -8.468], [-1.541, 6.507, -8.453], [1.517, 2.197, -8.43], [0.008, 3.253, -8.42], [-3.106, 3.234, -8.411], [-1.54, 1.096, -6.98], [0.009, 4.346, -6.962], [-1.55, 5.419, -6.925], [-4.608, 5.435, -6.916], [-3.085, 4.343, -6.916], [0.0, 0.019, -6.913], [-1.54, 6.527, -5.39], [-3.08, 3.257, -5.384], [-4.623, 6.536, -5.382], [-3.078, 7.62, -5.39], [-1.533, 2.175, -5.409], [0.001, 3.275, -5.384], [-3.079, 4.354, -3.848], [-1.539, 5.442, -3.848], [-6.157, 4.354, -3.848], [-4.618, 5.442, -3.848], [0.0, 4.354, -3.848], [-1.539, 1.088, -3.848], [-1.539, 6.531, -2.309], [-3.079, 3.265, -2.309], [-4.618, 6.531, -2.309], [-3.079, 7.619, -2.309], [-1.539, 2.177, -2.309], [0.0, 3.265, -2.309], [-3.079, 4.354, -0.77], [-1.539, 5.442, -0.77], [-6.157, 4.354, -0.77], [-4.618, 5.442, -0.77], [0.0, 4.354, -0.77], [-1.539, 1.088, -0.77], [-1.539, 6.531, 0.77], [-3.079, 3.265, 0.77], [-4.618, 6.531, 0.77], [-3.079, 7.619, 0.77], [-1.539, 2.177, 0.77], [0.0, 3.265, 0.77], [-3.079, 4.354, 2.309], [-1.539, 5.442, 2.309], [-6.157, 4.354, 2.309], [-4.618, 5.442, 2.309], [0.0, 4.354, 2.309], [-1.539, 1.088, 2.309], [-1.539, 6.531, 3.848], [-3.079, 3.265, 3.848], [-4.618, 6.531, 3.848], [-3.079, 7.619, 3.848], [-1.539, 2.177, 3.848], [0.0, 3.265, 3.848], [-3.075, 4.332, 5.404], [-1.535, 5.439, 5.376], [-6.164, 4.389, 5.366], [-4.594, 5.433, 5.379], [-0.007, 4.322, 5.418], [-1.568, 1.079, 5.418], [-0.022, 3.195, 6.855], [1.544, 2.211, 6.879], [-1.619, 6.545, 6.891], [-3.092, 7.696, 6.898], [-1.522, 2.108, 7.023], [-3.054, 3.266, 7.069], [-2.688, 4.847, 8.275], [-4.504, 5.572, 8.489], [-6.049, 4.426, 8.466], [-1.39, 1.226, 8.758], [0.132, 3.428, 9.134], [-3.334, 2.406, 9.704], [-1.904, 4.541, 9.949], [-3.57, 6.012, 10.656], [-0.688, 0.667, 11.221], [-4.632, 3.452, 12.334], [-1.334, 4.199, 12.364], [-2.75, 1.94, 12.692], [-4.238, 6.203, 13.885], [-1.053, 7.231, 15.091], [1.836, 5.199, 14.889], [-2.792, 5.198, 17.133], [0.249, 3.053, 17.016], [-2.8, 8.476, 18.085], [0.31, 6.273, 18.259], [-4.346, 6.308, 20.211], [-1.236, 4.095, 20.34]]}, "structure_relaxed_in_r2scan": {"lattice_angstrom": [[3.079, 4.354, 0.0], [-6.157, 4.354, 0.0], [2.829, 0.236, 35.794]], "species": ["Tb", "Tb", "Tb", "Tb", "Tb", "Tb", "C", "Si", "C", "Si", "Si", "C", "Si", "Si", "C", "C", "C", "Si", "C", "C", "Si", "Si", "Si", "C", "Si", "C", "Si", "C", "Si", "C", "Si", "C", "Si", "C", "Si", "C", "Si", "C", "Si", "C", "Si", "C", "Si", "C", "Si", "C", "Si", "C", "Si", "C", "Si", "C", "Si", "C", "Si", "C", "Si", "C", "Si", "C", "Si", "C", "Si", "C", "Si", "C", "Si", "C", "Si", "C", "C", "Si", "Si", "C", "Si", "C", "Si", "C", "Si", "C", "Tb", "Tb", "C", "Tb", "Tb", "Si", "Tb", "Si", "Tb", "Tb", "Tb", "Tb", "Tb", "Tb", "Tb", "Tb", "Tb"], "cartesian_positions_angstrom": [[2.028, 2.845, -14.558], [-1.027, 4.906, -14.452], [-5.586, 5.12, -12.412], [-2.433, 2.573, -12.27], [-2.6, 6.364, -11.266], [0.145, 3.902, -10.649], [-1.409, 1.43, -10.295], [-3.404, 4.04, -10.057], [-4.596, 5.548, -10.027], [-0.037, 0.197, -9.882], [-1.527, 2.218, -8.546], [-3.085, 7.639, -8.479], [-1.541, 6.49, -8.462], [1.521, 2.203, -8.442], [0.005, 3.254, -8.411], [-3.11, 3.232, -8.402], [-1.544, 1.092, -6.971], [0.004, 4.348, -6.948], [-1.556, 5.419, -6.921], [-4.606, 5.441, -6.918], [-3.088, 4.342, -6.906], [0.002, 0.022, -6.915], [-1.542, 6.529, -5.391], [-3.081, 3.255, -5.377], [-4.623, 6.539, -5.385], [-3.078, 7.622, -5.39], [-1.535, 2.176, -5.408], [-0.001, 3.273, -5.38], [-3.079, 4.354, -3.848], [-1.539, 5.442, -3.848], [-6.157, 4.354, -3.848], [-4.618, 5.442, -3.848], [0.0, 4.354, -3.848], [-1.539, 1.088, -3.848], [-1.539, 6.531, -2.309], [-3.079, 3.265, -2.309], [-4.618, 6.531, -2.309], [-3.079, 7.619, -2.309], [-1.539, 2.177, -2.309], [0.0, 3.265, -2.309], [-3.079, 4.354, -0.77], [-1.539, 5.442, -0.77], [-6.157, 4.354, -0.77], [-4.618, 5.442, -0.77], [0.0, 4.354, -0.77], [-1.539, 1.088, -0.77], [-1.539, 6.531, 0.77], [-3.079, 3.265, 0.77], [-4.618, 6.531, 0.77], [-3.079, 7.619, 0.77], [-1.539, 2.177, 0.77], [0.0, 3.265, 0.77], [-3.079, 4.354, 2.309], [-1.539, 5.442, 2.309], [-6.157, 4.354, 2.309], [-4.618, 5.442, 2.309], [0.0, 4.354, 2.309], [-1.539, 1.088, 2.309], [-1.539, 6.531, 3.848], [-3.079, 3.265, 3.848], [-4.618, 6.531, 3.848], [-3.079, 7.619, 3.848], [-1.539, 2.177, 3.848], [0.0, 3.265, 3.848], [-3.069, 4.335, 5.399], [-1.53, 5.442, 5.379], [-6.164, 4.388, 5.369], [-4.59, 5.43, 5.38], [-0.001, 4.327, 5.41], [-1.564, 1.082, 5.415], [-0.012, 3.197, 6.858], [1.564, 2.204, 6.883], [-1.61, 6.564, 6.887], [-3.087, 7.698, 6.9], [-1.514, 2.109, 7.021], [-3.04, 3.271, 7.064], [-2.686, 4.839, 8.286], [-4.488, 5.566, 8.498], [-6.036, 4.398, 8.501], [-1.38, 1.226, 8.75], [0.193, 3.408, 9.121], [-3.321, 2.385, 9.677], [-1.867, 4.513, 9.943], [-3.526, 6.007, 10.705], [-0.705, 0.651, 11.205], [-4.605, 3.562, 12.299], [-1.317, 4.14, 12.363], [-2.795, 1.924, 12.642], [-4.313, 6.232, 13.878], [-1.09, 7.196, 15.073], [1.776, 5.224, 14.891], [-2.821, 5.181, 17.101], [0.214, 3.056, 16.991], [-2.819, 8.465, 18.042], [0.282, 6.264, 18.24], [-4.347, 6.286, 20.124], [-1.25, 4.083, 20.292]]}}], "notes_on_the_results": {"notes": ["in its cell the two crystals have mixed, so the interface isn't abrupt: the barrier there is that of the mixed layer found, and not of the contact's own crystal and face, and the interface energy includes the heat of that reaction, as far as this thin cell and short search let it go", "the search could add or remove atoms at the chemical potentials given, as if from a reservoir, and the interface energy includes what that gained; had the two crystals been their only source, with pure elements left over, the same cells would give 0.55 J/m², or less if those elements reacted in turn"]}, "run_times": ["structure search with the learned potential PET-MAD, 2 runs (97 to 126 atoms): 481 to 927 s each on 16 vCPUs (AMD EPYC).", "r²SCAN relaxation in our DFT code (97 atoms): 85 s on 16 vCPUs (AMD EPYC).", "r²SCAN single point in our DFT code (97 atoms): 164 s on 16 vCPUs (AMD EPYC)."]}